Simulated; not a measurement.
{"formula": "Sr16Cu8O23", "space_group": "P-1", "property": "surface energy and band edges", "of": {"face": "(1 -1 0)", "termination": "Sr8O8, with Cu8O7 at 1.90 Å beneath it as cut"}, "method": {"name": "r²SCAN on a slab, with HSE06 for the band edges that are marked so", "program": "dft", "known_error": "Magnets with a gap are untested, and on ten faces of other crystals ionisation energies were on average 0.8 eV too low in r²SCAN and 0.4 eV off in HSE06, and up to 1.7 and 1.1 too low."}, "notes": ["The slab was started in the crystal's magnetic order, and no other was tried at the face.", "The moments are sizes, for each element's outermost atoms, however deep those lie. Each is within a sphere whose radius is about 0.4 of its atom's shortest bond, so a change in that bond at the face changes the value by that alone.", "The cut breaks 14.5 Sr–O (2.46 to 2.58 Å) bonds per nm², for the two new faces together.", "The slab's atoms weren't shaken in DFT, so any distortion that orders the orbitals at the face may have been missed. In our tests with a U on six faces whose ions have a choice of orbitals, shaking lowered two surface energies, by 12 and 23%.", "The slab is bare and stoichiometric. A learned potential (PET-OMat) chose its cut and starting positions, from which r²SCAN relaxed it, with its middle held. A reconstruction may have been missed.", "The remaining notes are on the crystal's structure and ground state.", "r²SCAN binds monovalent Cu in oxides too weakly against divalent Cu and the metal, by about 0.1 eV for each Cu atom in our test against measurement. So it makes Cu₂O unstable against CuO and Cu, though the real one is stable.", "r²SCAN can choose the wrong magnetic order, or give one to a crystal that really has none."], "caution": "The crystal's structure or ground state is in some doubt; see the notes after the results.", "values": {"surface_energy_J_per_m2": 0.7, "ionisation_energy_eV": 2.31, "electron_affinity_eV": 1.35, "ionisation_energy_hse06_eV": 3.14, "electron_affinity_hse06_eV": 0.55, "gap_at_face_eV": 0.96, "tensile_surface_stress_averaged_over_directions_N_per_m": 2.0, "outer_atoms_move_out_from_slab_middle_A": {"Sr": 0.0, "O": -0.02}, "moment_within_spheres_of_topmost_atoms_μB": {"Cu": {"least": 0.01, "greatest": 0.48}}, "their_moment_within_spheres_in_the_crystal_μB": {"Cu": {"least": 0.01, "greatest": 0.49}}}, "structure": {"cell": {"a": 6.832, "b": 10.105, "c": 11.248, "alpha": 106.57, "beta": 98.12, "gamma": 105.87}, "sites": [["Sr", "2i", 0.0305, 0.7411, 0.3748], ["Sr", "2i", 0.0927, 0.3861, 0.3775], ["Sr", "2i", 0.1553, 0.8632, 0.1251], ["Sr", "2i", 0.2065, 0.5093, 0.1283], ["Sr", "2i", 0.2818, 0.9914, 0.8742], ["Sr", "2i", 0.3418, 0.6412, 0.8713], ["Sr", "2i", 0.4054, 0.1138, 0.6255], ["Sr", "2i", 0.4657, 0.7612, 0.6229], ["Cu", "2i", 0.0668, 0.0653, 0.3763], ["Cu", "2i", 0.1869, 0.1862, 0.1255], ["Cu", "2i", 0.3218, 0.3208, 0.8793], ["Cu", "2i", 0.4394, 0.4379, 0.6271], ["O", "1a", 0, 0, 0], ["O", "2i", 0.0472, 0.7372, 0.8742], ["O", "2i", 0.1052, 0.4021, 0.8845], ["O", "2i", 0.1156, 0.1163, 0.7457], ["O", "2i", 0.168, 0.8562, 0.6223], ["O", "2i", 0.2059, 0.5153, 0.6255], ["O", "2i", 0.253, 0.2511, 0.5017], ["O", "2i", 0.3012, 0.9861, 0.3755], ["O", "2i", 0.3265, 0.6394, 0.3727], ["O", "2i", 0.3731, 0.3739, 0.2483], ["O", "2i", 0.4183, 0.1069, 0.1256], ["O", "2i", 0.4474, 0.7461, 0.1157]], "relaxed_in": "r²SCAN", "starting_structure": "a calculated one from the Materials Project", "slab": {"atoms": 141, "thickness_A": 18.9, "surface_cell": {"a": 10.54, "b": 11.25, "gamma": 111.4}}}, "ground_state": {"method": "r²SCAN", "program": "dft", "energy_above_hull_meV_per_atom": 17, "magnetic_order": "antiferromagnetic"}, "notes_on_the_results": {"notes": ["The remaining notes are on the crystal's structure and ground state.", "Without a U, the gap in r²SCAN of a compound with moments on an open d shell can be several times too narrow."]}, "run_times": {"this_property": ["The learned potential PET-OMat, first guess at the structure, which DFT may not use (47 atoms): 10 s on 4 vCPUs (AMD EPYC).", "The learned potential PET-OMat, screening and relaxations of candidate slabs, 4 runs: from 85 s (at most 96 atoms, 1 face) to 6.7 min (at most 200 atoms, 5 faces) on 16 vCPUs, summing to 15 min.", "r²SCAN relaxation in a fixed cell, 8 runs (spin-polarised, cell with vacuum): from 91 s (47 atoms, 12 k-points, 6 steps) to 13 min (94 atoms, 24 k-points, 6 steps) on 16 vCPUs, summing to 53 min.", "r²SCAN relaxation in a fixed cell (188 atoms, 6 k-points, spin-polarised, cell with vacuum, 9 steps): 18 min on 32 vCPUs (Intel Xeon).", "r²SCAN single point, 19 runs (spin-polarised): from 40 s (94 atoms, 4 k-points, cell with vacuum) to 25 min (94 atoms, 48 k-points, cell with vacuum) on 16 vCPUs, summing to 2.6 h.", "r²SCAN single point with band energies, 6 runs (spin-polarised): from 36 s (47 atoms, 12 k-points, bands at 1 k-point) to 41 min (188 atoms, 9 k-points, bands at 14 k-points, cell with vacuum) on 16 vCPUs, summing to 97 min.", "HSE06 single point with band energies (47 atoms, 12 k-points, bands at 6 k-points, spin-polarised): 4.2 min on 32 vCPUs (Intel Xeon).", "HSE06 single point, 4 runs (spin-polarised, cell with vacuum): from 7.5 min (47 atoms, 6 k-points) to 44 min (94 atoms, 6 k-points) on 16 vCPUs (Intel Xeon), summing to 1.7 h.", "Together these used 124 vCPU-hours.", "These runs were for 4 cuts of its faces together."]}}